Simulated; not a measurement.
{"series": "Loss of NHtBu from MMe2(NHtBu) as a radical, in the gas", "what_changes": "the central atom, M", "about": "These values are gathered from the members' own records, and the series may have further members that aren't given here. A pair of members is compared in the methods that have both. The methods disagree on it if two put it in opposite orders, each by more than any stated margin, and it's otherwise too close to tell if one is within that margin. Signs are counted likewise. A percentage is null where the mean size is within the margin. Agreement between methods doesn't show that they're right.", "quantities": [{"quantity": "the reaction's enthalpy at 298 K, in kJ/mol", "methods_and_checks": ["Single points, in Gaussian bases, on PBE0-D3(BJ) structures, with shared vibrational and spin–orbit terms. CCSD(T) is in a triple-zeta basis, with MP2's correction to quadruple zeta. A member may never have been made. The check that follows covers only the members that are marked as within it. On 36 measured main-group bond enthalpies (nearly all to H, halogens or alkyls, and none of them to Ga or In), ωB97M-V is off by a mean of 10 kJ/mol (3.1%), and passes the marks that were set beforehand."], "members": [{"member": "BMe2(NHtBu)", "ωB97M-V": 542.7, "PBE0-D3(BJ)": 520.2, "r²SCAN-D4": 500.5, "ωB97M(2)": 544.7, "CCSD(T)": 538.7}, {"member": "AlMe2(NHtBu)", "ωB97M-V": 435.2, "PBE0-D3(BJ)": 405.2, "r²SCAN-D4": 399.8, "ωB97M(2)": 433.4, "CCSD(T)": 430.2}, {"member": "GaMe2(NHtBu)", "ωB97M-V": 360.7, "PBE0-D3(BJ)": 347.0, "r²SCAN-D4": 339.0, "ωB97M(2)": 370.7, "CCSD(T)": 372.1}, {"member": "InMe2(NHtBu)", "ωB97M-V": 297.1, "PBE0-D3(BJ)": 280.1, "r²SCAN-D4": 270.1, "ωB97M(2)": 303.7, "CCSD(T)": 301.6}, {"member": "PMe2(NHtBu)", "ωB97M-V": 322.7, "PBE0-D3(BJ)": 304.4, "r²SCAN-D4": 287.7, "ωB97M(2)": 325.4, "CCSD(T)": 316.3}, {"member": "AsMe2(NHtBu)", "ωB97M-V": 264.9, "PBE0-D3(BJ)": 255.9, "r²SCAN-D4": 242.6, "ωB97M(2)": 275.9, "CCSD(T)": 268.4}, {"member": "SbMe2(NHtBu)", "ωB97M-V": 249.7, "PBE0-D3(BJ)": 240.6, "r²SCAN-D4": 228.8, "ωB97M(2)": 259.4, "CCSD(T)": 253.7}, {"member": "BiMe2(NHtBu)", "ωB97M-V": 208.2, "PBE0-D3(BJ)": 202.1, "r²SCAN-D4": 192.4, "ωB97M(2)": 218.7, "CCSD(T)": 215.3}], "agreement": {"margin": 4.0, "all methods": {"on_each_member's_sign": {"agree": 8, "disagree": 0}, "on_each_pair's_order": {"agree": 28, "disagree": 0}}, "PBE0-D3(BJ) against ωB97M-V": {"on_each_member's_sign": {"agree": 8, "disagree": 0}, "on_each_pair's_order": {"agree": 28, "disagree": 0}, "mean_difference": -15.7, "mean_absolute_difference_as_percent_of_the_mean_size": 4.7, "mean_absolute_difference_in_changes_between_members_as_percent_of_their_mean_size": 7.4}, "r²SCAN-D4 against ωB97M-V": {"on_each_member's_sign": {"agree": 8, "disagree": 0}, "on_each_pair's_order": {"agree": 28, "disagree": 0}, "mean_difference": -27.5, "mean_absolute_difference_as_percent_of_the_mean_size": 8.2, "mean_absolute_difference_in_changes_between_members_as_percent_of_their_mean_size": 8.4}, "ωB97M(2) against ωB97M-V": {"on_each_member's_sign": {"agree": 8, "disagree": 0}, "on_each_pair's_order": {"agree": 28, "disagree": 0}, "mean_difference": 6.34, "mean_absolute_difference_as_percent_of_the_mean_size": 2.0, "mean_absolute_difference_in_changes_between_members_as_percent_of_their_mean_size": 4.4}, "CCSD(T) against ωB97M-V": {"on_each_member's_sign": {"agree": 8, "disagree": 0}, "on_each_pair's_order": {"agree": 28, "disagree": 0}, "mean_difference": 1.89, "mean_absolute_difference_as_percent_of_the_mean_size": 1.7, "mean_absolute_difference_in_changes_between_members_as_percent_of_their_mean_size": 5.9}}}, {"quantity": "the length of the bond that breaks, in Å", "methods_and_checks": ["Relaxed in PBE0-D3(BJ), in the DFT code. On 33 measured gas-phase bond lengths, PBE0-D3(BJ) is off by a mean of 0.009 Å (0.5%), and passes the marks that were set beforehand."], "members": [{"member": "BMe2(NHtBu)", "PBE0-D3(BJ)": 1.401}, {"member": "AlMe2(NHtBu)", "PBE0-D3(BJ)": 1.779}, {"member": "GaMe2(NHtBu)", "PBE0-D3(BJ)": 1.821}, {"member": "InMe2(NHtBu)", "PBE0-D3(BJ)": 2.03}, {"member": "PMe2(NHtBu)", "PBE0-D3(BJ)": 1.703}, {"member": "AsMe2(NHtBu)", "PBE0-D3(BJ)": 1.857}, {"member": "SbMe2(NHtBu)", "PBE0-D3(BJ)": 2.041}, {"member": "BiMe2(NHtBu)", "PBE0-D3(BJ)": 2.152}]}]}